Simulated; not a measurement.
{"formula": "NiRh6Ga5", "space_group": "Immm", "property": "orbital make-up of the electronic states", "method": {"name": "r²SCAN, with Löwdin's projections of the states", "program": "our DFT code", "known_error": "In our tests on 61 crystals, our DFT code and VASP agreed within 0.05 eV on a centre and 1 point on a share nine times in ten, but another choice of orbitals often changes a share by 10 to 60% of itself, and typically moves a centre by 0.1 eV, or by 0.3 for an early metal's d and 0.7 for a metal's p."}, "notes": ["Our DFT code projects the states on free atoms' orbitals, made orthogonal by Löwdin's method, and our own script averages over energy, so counts and shares are approximate.", "A shell's centre is the mean energy of the middle 80% of its filled states, over all its element's atoms, and its marks are the means around their 10% and 90% points. Its count includes its share of the bonds, so a formally empty shell has one too.", "Energies are from the Fermi level, and states are counted down to −12 eV, or −17 for Ga 4s and Ga 4p. A shell may have gaps between its marks, so its centre is a mean and needn't be a level. Weight in a distant band can pull a mark far out, and the centre too.", "Densities of states are of both spins, and are converged to about 5%, except beside narrow peaks and in dips. Those at the Fermi level are averaged over about 0.1 eV, so beside a steep edge they take in its tail.", "The rest of the states lies in shells that aren't named, such as most elements' outer s, or in no orbital, as between the atoms. Most metals' empty p shells aren't projected on, so their neighbours' counts and shares take in part of that weight.", "The remaining notes are on the crystal's structure and ground state.", "r²SCAN can give a metal moments that are too large, or that the real one lacks, and can choose the wrong order."], "structure": {"cell": {"a": 4.226, "b": 5.974, "c": 12.667}, "sites": [["Ni", "2a", 0, 0, 0], ["Rh", "4h", 0, 0.2465, 0.5], ["Rh", "8l", 0, 0.2526, 0.1682], ["Ga", "2d", 0.5, 0, 0.5], ["Ga", "4i", 0, 0, 0.3323], ["Ga", "4j", 0.5, 0, 0.1609]], "relaxed_in": "r²SCAN", "starting_structure": "a calculated one from the Alexandria database"}, "values": {"filled_shells": {"Ni 3d": {"electrons_per_atom": 8.7, "centre_eV": -2.24, "lower_mark_eV": -4.3, "upper_mark_eV": -0.7}, "Rh 4d": {"electrons_per_atom": 8.4, "centre_eV": -2.97, "lower_mark_eV": -5.4, "upper_mark_eV": -1.2}, "Ga 4s": {"electrons_per_atom": 1.0, "centre_eV": -8.0, "lower_mark_eV": -10.1, "upper_mark_eV": -4.4}, "Ga 4p": {"electrons_per_atom": 2.1, "centre_eV": -4.61, "lower_mark_eV": -8.4, "upper_mark_eV": -1.7}}, "states_at_the_fermi_level_per_eV_per_atom": 0.26, "mean_states_per_eV_per_atom_in_ranges_from_the_fermi_level": {"−1.5 to 0 eV": 0.63, "−0.3 to 0 eV": 0.28, "0 to 0.3 eV": 0.4, "0 to 1.5 eV": 0.45}, "shares_at_the_fermi_level_percent": {"Rh 4d": 59, "Ni 3d": 26, "Ga 4p": 10, "Ga 4s": 1, "the rest": 3}, "states_at_the_fermi_level_per_eV_per_atom_of_its_element": {"Ni 3d": 0.8, "Rh 4d": 0.3, "Ga 4s": 0.009, "Ga 4p": 0.065}}, "ground_state": {"method": "r²SCAN", "program": "our DFT code", "energy_above_hull_meV_per_atom": 0, "magnetic_order": "antiferromagnetic"}, "notes_on_the_results": {"notes": ["Within 1.5 eV of the Fermi level the density of states, per eV and atom and averaged over about 0.1 eV, is highest (1.30) at the lower end of that range. Within 1.5 eV of the Fermi level it is lowest (0.24) at −0.05 eV."]}, "run_times": {"this_property": ["Our DFT code, r²SCAN single point with density of states, 2 runs (24 atoms, 1,056-point k-mesh for the density of states, spin-polarised): 4.9 min (162 k-points) and 6.7 min (585 k-points) on 16 vCPUs (AMD EPYC)."]}}